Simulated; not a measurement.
{"formula": "C20H17ClN2O4", "space_group": "P1", "property": "effective masses", "method": {"name": "r²SCAN+rVV10 without spin–orbit coupling or phonons, as the bare bands' conductivity masses, averaged over each edge's carriers at 300 K", "program": "The DFT code and BoltzTraP2 26.3.1"}, "notes": ["A carrier's mass is the harmonic mean over directions.", "The distance to the next band is the least at one k-point, among the states within 0.1 eV of the edge.", "A density-of-states mass gives the effective density of states at 300 K, and can lie under the conductivity mass where a band isn't parabolic.", "Values are capped at 50 mₑ. A heavier mass is only rough, and the interpolation's noise can make it far too light.", "Coordinates of k are in the reciprocal axes of the conventional cell.", "The remaining notes are on the crystal's structure and ground state.", "In a crystal of molecules, the gap in r²SCAN+rVV10 was typically 35 to 45% narrower than by G₀W₀ in our tests."], "values": {"electron_mass_mₑ": 18, "electron_masses_by_direction_mₑ": {"at 7° from [11−1]": 8.3, "at 13° from [111]": 40, "at 16° from [1−10]": "over 50"}, "electron_density_of_states_mass_mₑ": 13, "effective_density_of_conduction_states_at_300_K_per_cm3": 1.2e+21, "conduction_bottom_at": "near k = (0.31, 0.37, −0.28)", "distance_to_the_next_conduction_band_eV": 1.01, "hole_mass_mₑ": 11, "hole_masses_by_direction_mₑ": {"at 4° from a": 4.7, "at 17° from the normal to the ab plane": 28, "at 18° from b": "over 50"}, "hole_density_of_states_mass_mₑ": 11, "effective_density_of_valence_states_at_300_K_per_cm3": 8.7e+20, "valence_top_at": "zone-boundary point k = (0, 0, 0.5)", "distance_to_the_next_valence_band_eV": 0.01}, "structure": {"cell": {"a": 5.442, "b": 8.933, "c": 9.287, "alpha": 70.06, "beta": 81.19, "gamma": 84.18}, "sites": [["C", "1a", 0, 0, 0], ["C", "1a", 0.0327, 0.3473, 0.5926], ["C", "1a", 0.1155, 0.0985, 0.1924], ["C", "1a", 0.1469, 0.0954, 0.0406], ["C", "1a", 0.2751, 0.445, 0.9745], ["C", "1a", 0.278, 0.5937, 0.1562], ["C", "1a", 0.3416, 0.183, 0.9273], ["C", "1a", 0.3708, 0.6235, 0.2743], ["C", "1a", 0.3881, 0.4728, 0.1007], ["C", "1a", 0.5767, 0.5333, 0.3373], ["C", "1a", 0.5925, 0.3823, 0.1641], ["C", "1a", 0.623, 0.3625, 0.8008], ["C", "1a", 0.669, 0.2328, 0.7465], ["C", "1a", 0.687, 0.4133, 0.2816], ["C", "1a", 0.7781, 0.4896, 0.7501], ["C", "1a", 0.7802, 0.9207, 0.2578], ["C", "1a", 0.8155, 0.9147, 0.1083], ["C", "1a", 0.8745, 0.2224, 0.6411], ["C", "1a", 0.933, 0.0105, 0.3001], ["C", "1a", 0.9845, 0.4788, 0.645], ["H", "1a", 0.0288, 0.9933, 0.8844], ["H", "1a", 0.1122, 0.5743, 0.6032], ["H", "1a", 0.086, 0.4053, 0.0156], ["H", "1a", 0.1982, 0.3429, 0.5124], ["H", "1a", 0.1186, 0.6641, 0.1065], ["H", "1a", 0.2377, 0.1651, 0.2271], ["H", "1a", 0.2619, 0.5566, 0.8783], ["H", "1a", 0.2824, 0.7169, 0.3175], ["H", "1a", 0.4764, 0.0156, 0.8166], ["H", "1a", 0.6497, 0.5563, 0.4296], ["H", "1a", 0.6779, 0.2866, 0.1233], ["H", "1a", 0.6366, 0.8545, 0.3429], ["H", "1a", 0.7005, 0.8415, 0.0764], ["H", "1a", 0.7413, 0.5918, 0.7892], ["H", "1a", 0.8468, 0.3426, 0.3301], ["H", "1a", 0.9124, 0.1195, 0.6036], ["H", "1a", 0.9096, 0.0102, 0.4181], ["O", "1a", 0.0573, 0.8456, 0.6986], ["O", "1a", 0.3666, 0.0229, 0.5437], ["O", "1a", 0.4186, 0.7465, 0.5763], ["O", "1a", 0.4484, 0.8355, 0.7853], ["N", "1a", 0.414, 0.3286, 0.9111], ["N", "1a", 0.4892, 0.1261, 0.8265], ["Cl", "1a", 0.3216, 0.8635, 0.6489]], "relaxed_in": "r²SCAN+rVV10", "starting_structure": "a measured one from the Crystallography Open Database"}, "ground_state": {"method": "r²SCAN+rVV10", "program": "dft", "energy_above_hull_meV_per_atom": 385, "magnetic_order": "none"}, "notes_on_the_results": {"notes": ["Electrons, whose edge lies at a point near k = (0.31, 0.37, −0.28): 8.30 mₑ at 7° from [11−1], 39.7 at 13° from [111] and 59 at 16° from [1−10], with a harmonic mean of 18.5. Their density-of-states mass, with all bands and valleys, is 13.4 mₑ. At the edge's own wavevector, the next band lies 1.13 eV higher. Among the states within 0.1 eV of the edge, that vertical distance falls to about 1.01 eV.", "Holes, whose edge lies at the zone-boundary point k = (0, 0, 0.5): 4.66 mₑ at 4° from a, 27.9 at 17° from the normal to the ab plane and 57 at 18° from b, with a harmonic mean of 11.2. Their density-of-states mass, with all bands and valleys, is 10.6 mₑ. At the edge's own wavevector, the next band lies 0.29 eV lower. Among the states within 0.1 eV of the edge, that vertical distance falls to about 0.01 eV.", "The remaining notes are on the crystal's structure and ground state.", "Its volume ends 8% smaller than in the measured structure from which it began. The calculation leaves out thermal and zero-point expansion."], "on_the_method": {"known_error": "We have no test on crystals of molecules or on bands as narrow as its electrons' and holes', whose masses depend strongly on the functional, and whose real carriers often hop as small polarons."}}, "run_times": {"this_property": ["r²SCAN+rVV10 single point with band energies, 6 runs (44 atoms, 30 k-points): from 13 s (bands at 1 k-point) to 72 s (bands at 320 k-points) on 16 vCPUs (AMD EPYC), summing to 3.7 min.", "BoltzTraP2, band interpolation and Boltzmann transport (44 atoms, 5 bands, 401 irreducible k-points): 6 s on 4 vCPUs (AMD EPYC).", "Together these used 60 vCPU-minutes."]}}